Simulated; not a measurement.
{"formula": "BaHgGa2Br8", "space_group": "R-3", "property": "Bader charges", "method": {"name": "r²SCAN+rVV10, with Bader's analysis of the density", "program": "our DFT code", "known_error": "In our tests on over 100 crystals, our DFT code's and VASP's mean charges of an element differed by 0.01 e in the median, and by about 0.3 e at most, in perchlorates, where our DFT code's match a calculation with all the electrons."}, "notes": ["Sites are numbered by element in the order of the structure's list, and are given only where an element's atoms differ by 0.05 e or more.", "A Bader charge is not an oxidation state: in a salt it's usually smaller, and in an alloy it also counts how the atoms share the space.", "Our own script averages the atoms' charges, and gives any maximum of the density on a bond between two like atoms of a non-metal or metalloid to those atoms.", "The values leave out spin–orbit coupling.", "The remaining notes are on the crystal's structure and ground state.", "The gap of a halide in r²SCAN+rVV10 is typically 25 to 35% too narrow, by our tests."], "caution": "The crystal's structure or ground state is in some doubt; see the notes after the results.", "structure": {"cell": {"a": 6.985, "c": 29.263}, "sites": [["Ba", "3a", 0, 0, 0], ["Hg", "3b", 0, 0, 0.5], ["Ga", "6c", 0, 0, 0.2399], ["Br", "6c", 0, 0, 0.1623], ["Br", "18f", -0.0026, 0.3836, 0.9377]], "relaxed_in": "r²SCAN+rVV10", "starting_structure": "a calculated one from the Alexandria database"}, "values": {"mean_charges_e": {"Ba": 1.61, "Hg": 0.0, "Ga": 1.42, "Br": -0.56}, "charges_of_unlike_sites_e": {"Br1": -0.48, "Br2": -0.58}, "mean_basin_volumes_Å3": {"Ba": 29.3, "Hg": 42.1, "Ga": 12.7, "Br": 39.3}}, "ground_state": {"method": "r²SCAN+rVV10", "program": "our DFT code", "energy_above_hull_meV_per_atom": 75, "magnetic_order": "none"}, "notes_on_the_results": {"notes": ["The remaining notes are on the crystal's structure and ground state.", "The crystal's relaxation moved far from the starting structure.", "The crystal's strongest bonds, judged by their lengths, formed layers before its relaxation, and now form a three-dimensional network."]}, "run_times": {"this_property": ["Our DFT code, r²SCAN+rVV10 single point with Bader charges (12 atoms, 108 k-points): 12 s on 16 vCPUs (Intel Xeon)."]}}